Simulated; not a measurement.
{"formula": "C12H5CrF10O2P", "space_group": "P-1", "property": "Bader charges", "method": {"name": "r²SCAN+rVV10, with Bader's analysis of the density", "program": "our DFT code", "known_error": "In our tests on over 100 crystals, our DFT code's and VASP's mean charges of an element differed by 0.01 e in the median, and by about 0.3 e at most, in perchlorates, where our DFT code's match a calculation with all the electrons."}, "notes": ["Sites are numbered by element in the order of the structure's list, and are given only where an element's atoms differ by 0.05 e or more.", "A Bader charge is not an oxidation state: in a salt it's usually smaller, and in an alloy it also counts how the atoms share the space.", "Our own script averages the atoms' charges, and gives any maximum of the density on a bond between two like atoms of a non-metal or metalloid to those atoms.", "The remaining notes are on the crystal's structure and ground state.", "In a crystal of molecules, the gap in r²SCAN+rVV10 was typically 35 to 45% narrower than by G₀W₀ in our tests."], "structure": {"cell": {"a": 7.853, "b": 9.57, "c": 10.293, "alpha": 75.16, "beta": 71.12, "gamma": 73.09}, "sites": [["Cr", "2i", 0.0524, 0.4825, 0.2724], ["H", "2i", 0.0608, 0.8002, 0.5842], ["H", "2i", 0.0914, 0.2097, 0.1667], ["H", "2i", 0.3125, 0.4398, 0.445], ["H", "2i", 0.3515, 0.335, 0.053], ["H", "2i", 0.4668, 0.4453, 0.1952], ["C", "2i", 0.0565, 0.2501, 0.3715], ["C", "2i", 0.0782, 0.5901, 0.0967], ["C", "2i", 0.1172, 0.3132, 0.4541], ["C", "2i", 0.1444, 0.254, 0.2282], ["C", "2i", 0.1619, 0.7996, 0.3186], ["C", "2i", 0.1898, 0.5025, 0.7111], ["C", "2i", 0.2241, 0.1602, 0.7025], ["C", "2i", 0.2653, 0.3871, 0.3861], ["C", "2i", 0.2781, -0.0035, 0.682], ["C", "2i", 0.2693, 0.8384, 0.1638], ["C", "2i", 0.29, 0.3264, 0.1642], ["C", "2i", 0.3542, 0.3897, 0.2436], ["P", "2i", 0.0236, 0.311, 0.6421], ["O", "2i", 0.1053, 0.6508, 0.9815], ["O", "2i", 0.3423, 0.4997, 0.7008], ["F", "2i", 0.0942, 0.9306, 0.3662], ["F", "2i", 0.1568, 0.9197, 0.7697], ["F", "2i", 0.153, 0.9072, 0.0853], ["F", "2i", 0.2016, 0.1547, 0.8396], ["F", "2i", 0.2925, 0.9876, 0.5513], ["F", "2i", 0.289, 0.7148, 0.3873], ["F", "2i", 0.3772, 0.2141, 0.6299], ["F", "2i", 0.378, 0.9279, 0.1522], ["F", "2i", 0.3761, 0.7162, 0.1151], ["F", "2i", 0.4423, 0.9324, 0.7079]], "relaxed_in": "r²SCAN+rVV10", "starting_structure": "a measured one from the Crystallography Open Database"}, "values": {"mean_charges_e": {"Cr": 1.08, "H": 0.11, "C": 0.5, "P": 1.41, "O": -1.22, "F": -0.66}, "charges_of_unlike_sites_e": {"C1": -0.09, "C2": 0.84, "C3": -0.72, "C4": -0.08, "C5": 0.8, "C6": 0.83, "C7": 0.87, "C8": -0.12, "C9": 1.95, "C10": 1.95, "C11": -0.1, "C12": -0.09}, "mean_basin_volumes_Å3": {"Cr": 9.1, "H": 5.7, "C": 8.0, "P": 11.5, "O": 19.6, "F": 14.3}}, "ground_state": {"method": "r²SCAN+rVV10", "program": "our DFT code", "energy_above_hull_meV_per_atom": 534, "magnetic_order": "none"}, "notes_on_the_results": {"notes": ["The basins leave out 5% of the cell, where the density is under 0.001 electrons per bohr³.", "The remaining notes are on the crystal's structure and ground state.", "Its volume ends 5% smaller than in the measured structure from which it began. The calculation leaves out thermal and zero-point expansion."]}, "run_times": {"this_property": ["Our DFT code, r²SCAN+rVV10 single point with Bader charges (62 atoms, 60 k-points): 76 s on 16 vCPUs (Intel Xeon)."]}}